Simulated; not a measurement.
{"formula": "Np2Be4AlSi3", "space_group": "P-4m2", "property": "orbital make-up of the electronic states", "method": {"name": "r²SCAN, with Löwdin's projections of the states", "program": "our DFT code", "known_error": "In our tests on 61 crystals, our DFT code and VASP agreed within 0.05 eV on a centre and 1 point on a share nine times in ten, but another choice of orbitals often changes a share by 10 to 60% of itself, and typically moves a centre by 0.1 eV, or by 0.3 for an early metal's d and 0.7 for a metal's p."}, "notes": ["Our DFT code projects the states on free atoms' orbitals, made orthogonal by Löwdin's method, and our own script averages over energy, so counts and shares are approximate.", "A shell's centre is the mean energy of the middle 80% of its filled states, over all its element's atoms, and its marks are the means around their 10% and 90% points. Its count includes its share of the bonds, so a formally empty shell has one too.", "Energies are from the Fermi level, and states are counted down to −12 eV, or −17 for Np 6d, Al 3p and Si 3p. A shell may have gaps between its marks, so its centre is a mean and needn't be a level. Weight in a distant band can pull a mark far out, and the centre too.", "In reality the 5f states of Np are much changed by spin–orbit coupling and by correlation, which are left out, so their figures are only a rough guide.", "Densities of states are of both spins, and are converged to about 5%, except beside narrow peaks and in dips. Those at the Fermi level are averaged over about 0.1 eV, so beside a steep edge they take in its tail.", "The rest of the states lies in shells that aren't named, such as most elements' outer s, or in no orbital, as between the atoms. Most metals' empty p shells aren't projected on, so their neighbours' counts and shares take in part of that weight.", "The d shell of Np is wide enough to take in part of the neighbours' states, so its weight in the filled states and at the Fermi level can be too high.", "The remaining notes are on the crystal's structure and ground state.", "A partly filled 5f shell has several states in r²SCAN, and a calculation can end in one that is up to 0.1 eV per atom above the lowest, with another gap and another ranking of the magnetic orders. In our tests, r²SCAN's volumes for metals with moments on uranium, plutonium or americium ran from 6% too small to 15% too large.", "The ground state's moments on neptunium are the spins alone, without the orbital moments that spin–orbit coupling brings. The real moments on neptunium, and their order, may be quite different, and in many such metals they vanish.", "DFT can miss strong correlation in the 5f bands of neptunium, so the real states at the Fermi level may be quite different.", "r²SCAN can give a metal moments that are too large, or that the real one lacks, and can choose the wrong order."], "values": {"filled_shells": {"Np 6d": {"electrons_per_atom": 2.6, "centre_eV": -3.56, "lower_mark_eV": -8.4, "upper_mark_eV": -0.9}, "Np 5f": {"electrons_per_atom": 4.2, "centre_eV": -0.97, "lower_mark_eV": -2.0, "upper_mark_eV": -0.5}, "Al 3p": {"electrons_per_atom": 1.8, "centre_eV": -4.06, "lower_mark_eV": -9.4, "upper_mark_eV": -1.2}, "Si 3p": {"electrons_per_atom": 2.6, "centre_eV": -3.83, "lower_mark_eV": -6.6, "upper_mark_eV": -1.6}}, "states_at_the_fermi_level_per_eV_per_atom": 0.29, "mean_states_per_eV_per_atom_in_ranges_from_the_fermi_level": {"−1.5 to 0 eV": 0.69, "−0.3 to 0 eV": 0.28, "0 to 0.3 eV": 0.31, "0 to 1.5 eV": 0.7}, "shares_at_the_fermi_level_percent": {"Np 5f": 43, "Np 6d": 19, "Si 3p": 9, "Al 3p": 4, "the rest": 25}, "states_at_the_fermi_level_per_eV_per_atom_of_its_element": {"Np 6d": 0.28, "Np 5f": 0.63, "Al 3p": 0.13, "Si 3p": 0.089}}, "structure": {"cell": {"a": 3.915, "c": 9.585}, "sites": [["Np", "2g", 0, 0.5, 0.2448], ["Be", "1a", 0, 0, 0], ["Be", "1b", 0.5, 0.5, 0], ["Be", "2g", 0, 0.5, 0.638], ["Al", "1c", 0.5, 0.5, 0.5], ["Si", "1d", 0, 0, 0.5], ["Si", "2g", 0, 0.5, 0.8711]], "relaxed_in": "r²SCAN", "starting_structure": "a calculated one from the Alexandria database"}, "ground_state": {"method": "r²SCAN", "program": "our DFT code", "energy_above_hull_meV_per_atom": 4, "magnetic_order": "ferromagnetic"}, "notes_on_the_results": {"notes": ["Within 1.5 eV of the Fermi level the density of states, per eV and atom and averaged over about 0.1 eV, is highest (1.42) at +0.90 eV. It stays above half of that from +0.68 to +1.18 eV. Within 1.5 eV of the Fermi level it is lowest (0.24) at −0.30 eV."]}, "run_times": {"this_property": ["Our DFT code, r²SCAN single point with density of states (10 atoms, 324 k-points, 2,023-point k-mesh for the density of states, spin-polarised): 44 s on 16 vCPUs (Intel Xeon)."]}}